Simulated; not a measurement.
{"material": "amorphous Sb₁₂In₁₁Te₇₇", "nominal_atomic_percent": {"In": 11.0, "Sb": 12.0, "Te": 77.0}, "how_its_cells_were_made": "A learned potential (a NEP) cooled 6 melts of about 100 atoms (starting temperature 1200 K) at 0.7 to 2.1 K/ps, under 0.3 GPa, and another, PET-MAD, annealed them. VASP, in r²SCAN+rVV10 without spin, then relaxed each glass's atoms and volume at 0 K. The melts were cooled under a load, which was chosen to bring six trial glasses near their measured densities. So fast a quench leaves more disorder than a real glass has, and the composition may really crystallise or unmix.", "cell": "Number 6 of 6. One cell's values scatter about the glass's.", "atoms_in_the_cell": {"In": 11, "Sb": 13, "Te": 79}, "structure": {"method": "A learned potential's quench, last relaxed in r²SCAN+rVV10 by our DFT code.", "cubic_cell_side_angstrom": 15.5, "positions_angstrom": {"In": [[12.55, 13.22, 4.75], [8.14, 14.65, 10.04], [1.72, 0.8, 14.87], [1.57, 12.65, 8.91], [1.13, 12.21, 5.01], [4.44, 5.17, 9.84], [1.59, 4.12, 1.88], [4.19, 11.61, 1.46], [13.89, 6.07, 1.39], [5.07, 4.49, 3.01], [9.9, 7.52, 1.34]], "Sb": [[4.56, 14.05, 7.09], [11.99, 9.8, 11.19], [1.52, 8.15, 10.73], [4.93, 2.82, 14.47], [7.47, 11.26, 4.43], [14.81, 3.75, 13.41], [12.97, 3.85, 4.61], [8.19, 7.7, 10.23], [10.02, 0.1, 3.26], [9.11, 3.58, 9.69], [12.69, 1.52, 7.58], [10.59, 9.46, 6.45], [12.47, 13.45, 10.51]], "Te": [[0.59, 14.24, 13.27], [12.42, 0.49, 15.04], [3.01, 10.45, 11.48], [8.27, 9.91, 1.51], [7.58, 10.66, 12.43], [3.43, 14.59, 9.67], [8.23, 8.07, 5.66], [7.79, 3.79, 3.2], [6.03, 8.36, 11.98], [1.44, 8.67, 1.77], [12.44, 12.01, 13.09], [4.43, 5.98, 5.32], [13.2, 13.41, 0.92], [0.18, 14.22, 6.83], [13.78, 5.06, 10.96], [3.55, 2.87, 8.41], [5.76, 13.2, 15.2], [10.52, 11.55, 9.55], [0.02, 6.22, 14.62], [3.79, 5.46, 0.69], [3.21, 9.37, 15.27], [10.47, 5.11, 7.34], [6.94, 5.73, 8.57], [2.44, 15.43, 5.7], [12.09, 8.09, 4.42], [8.13, 3.76, 0.39], [3.97, 0.54, 1.13], [6.28, 1.17, 7.24], [12.69, 7.58, 13.74], [8.35, 3.18, 12.73], [12.56, 8.61, 0.87], [2.72, 2.41, 12.81], [12.02, 14.17, 7.38], [14.72, 1.79, 5.33], [3.29, 7.79, 8.58], [1.71, 13.01, 2.26], [4.55, 13.59, 12.77], [14.19, 10.86, 7.55], [1.41, 7.79, 6.42], [2.54, 4.16, 6.16], [7.18, 0.52, 3.31], [9.94, 5.67, 11.44], [6.27, 1.25, 10.21], [5.89, 13.49, 3.57], [11.36, 1.85, 10.39], [15.36, 1.25, 9.46], [11.14, 7.78, 8.64], [7.87, 6.45, 15.19], [1.37, 10.86, 13.72], [10.13, 8.73, 13.02], [12.0, 3.39, 14.07], [5.98, 4.74, 12.49], [14.13, 10.81, 4.63], [10.17, 6.13, 3.77], [10.16, 15.07, 11.97], [9.78, 0.45, 0.46], [7.42, 11.95, 7.29], [6.67, 9.24, 7.67], [14.93, 11.67, 10.49], [13.25, 4.74, 7.32], [6.23, 12.43, 10.74], [15.29, 2.29, 0.77], [15.37, 11.17, 1.25], [11.62, 4.43, 1.15], [9.87, 12.67, 13.8], [10.06, 12.75, 3.43], [4.8, 9.94, 3.74], [3.07, 11.29, 6.83], [6.13, 8.14, 1.81], [0.0, 5.74, 3.65], [0.57, 3.93, 9.91], [10.51, 2.51, 5.78], [13.79, 15.11, 3.11], [6.75, 0.83, 13.2], [3.31, 2.22, 3.36], [8.6, 15.07, 7.27], [14.57, 8.11, 7.74], [14.31, 0.46, 12.0], [2.84, 6.02, 12.07]]}}, "density": {"method": "The volume that VASP's r²SCAN+rVV10 gave after the learned potential's quench.", "known_error": "It was about 4% under the measured density in 32 chalcogenide glasses and films.", "g_per_cm3": 5.76}, "thermal_conductivity": {"method": "Calculated by the harmonic theory of Allen and Feldman, in r²SCAN+rVV10 without spin, by our plane-wave PAW DFT code. That relaxed the cell's atoms again at its volume, to 0.003 eV/Å, and found its force constants by perturbation theory, at 300 eV and Γ. They were interpolated to 4×4×4 wavevectors, with the long-ranged forces of the Born charges. A mode's diffusivity sums its couplings to the others by the heat flux, and we gave that sum's delta function a Gaussian's standard deviation of 0.25 meV, which is four spacings of the lower half of the modes. The modes have Bose–Einstein statistics, and the structure is frozen at every temperature. Anharmonicity, the long free paths of sound waves, any electrons' heat and a film's interfaces are left out.", "known_error": "It usually reads low, and it failed its check on changes. For about 35 chalcogenide glasses and films at room temperature, it gave a median of about 0.75 of the measured value, and 0.6 to 1.15 for eight in ten. Most bulk selenides read about 0.7, as did Ge₂Sb₂Te₅, the best-measured film, while one laboratory's films and two Te-rich glasses mostly read high. It followed the changes among bulk Ge–Ga–Se glasses, but among like tellurides it did worse than assuming none. Other temperatures are unchecked, and many such glasses soften or crystallise below 600 K.", "cautions": ["Some of these results are doubtful; see the notes after them."], "at_300_k_w_per_m_k": 0.143, "along_x_y_and_z_at_300_k_w_per_m_k": [0.132, 0.155, 0.142], "by_temperature_w_per_m_k": {"100 K": 0.135, "150 K": 0.14, "200 K": 0.142, "250 K": 0.143, "300 K": 0.143, "400 K": 0.144, "500 K": 0.144, "600 K": 0.144}, "notes_on_the_results": {"cautions": ["In this cell, some interpolated modes away from Γ are imaginary, and are left out."]}}, "dielectric_response": {"method": "Perturbation theory in r²SCAN+rVV10 by our DFT code, on one shifted k-point, with the ions' part from the harmonic modes at Γ. One soft mode can dominate that part in a cell.", "known_error": "These weren't checked against measurements, and defect levels in a quenched cell's gap can inflate them. In 99 chalcogenide cells the electronic constant was a median 6% above that of a method in VASP, and the static one 9%. In this cell, the program warned that the k-points may be too few for this response.", "electronic_dielectric_constant": 17.8, "static_dielectric_constant": 46.1, "mean_born_charges_e": {"In": 3.06, "Sb": 3.57, "Te": -1.01}}, "notes_on_the_results": {"remarks": ["1 of the 6 melts showed Bragg peaks at first, and ended amorphous only when cooled again, faster."]}, "run_times": ["r²SCAN+rVV10 relaxation, perturbation theory with a field and Allen–Feldman sums in our DFT code (103 atoms): 4,432 s on 16 vCPUs (Intel Xeon)."]}